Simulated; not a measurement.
{"formula": "V2AlC", "space_group": "P6_3/mmc", "property": "the elastic constants, and the bulk, shear and Young's moduli", "method": {"name": "small strains, starting from the crystal as relaxed in revPBE", "program": "our DFT code", "run_in": "revPBE", "as_run": ["Our DFT code strained the relaxed crystal, in revPBE."], "in_general": "The cell is strained slightly along each independent direction, its atoms are relaxed, and the elastic constants are read from the stresses, in the ground state's own method and magnetic order. The moduli are Hill's means for a dense polycrystal at 0 K. They say how a perfect crystal gives at first, and nothing of when it yields or breaks. Our DFT code, VASP or ABINIT gives the forces and stresses, and our own scripts fit the constants to them. Outside our DFT code they also relax the atoms, and they correct VASP's stress for its cutoff."}, "notes": ["Our DFT code strained the relaxed crystal, in revPBE."], "structure": {"cell": {"a": 2.919, "c": 13.201}, "sites": [["V", "4f", "1/3", "2/3", 0.585], ["Al", "2c", "1/3", "2/3", 0.25], ["C", "2a", 0, 0, 0]], "relaxed_in": "revPBE", "starting_structure": "a calculated one from the Materials Project"}, "values": {"bulk_modulus_in_GPa": 166, "shear_modulus_in_GPa": 129, "Young's_modulus_in_GPa": 308}, "notes_on_the_results": {"notes": ["Elastic constants in GPa (atoms relaxed under strains of about 2%, x along a and y in the plane of a and b): C₁₁ = 327, C₁₂ = 69.3, C₁₃ = 97.0, C₃₃ = 312, C₄₄ = 143.", "A polycrystal, by Hill's mean: bulk modulus 166 GPa, shear modulus 129 GPa, Young's modulus 308 GPa, Poisson's ratio 0.19."]}, "run_times": {"this_calculation": ["Our DFT code, revPBE relaxation in a fixed cell for the elastic constants, 4 runs (8 atoms, 2,645 k-points): from 5 s (3 steps) to 32 s (4 steps) on 16 vCPUs, summing to 75 s."]}}